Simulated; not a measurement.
{"material": "amorphous Hf₅₄Mg₃₁Al₁₅ oxynitride with 35% N", "family": "amorphous high-κ oxides", "design": {"base": "Hf", "second": "Al", "second_percent": 15, "third": "Mg", "third_percent": 31, "fourth": null, "fourth_percent": 0, "nitrogen": 35}, "nominal_atomic_percent": {"Al": 6.32, "Hf": 22.74, "Mg": 13.06, "N": 20.26, "O": 37.63}, "method": "One cell of this glass, which learned potentials quenched from the melt and DFT then relaxed. One cell's values scatter about the glass's. Springs kept the hot anions from pairing. So fast a quench leaves more disorder than a real glass has, and the composition may really crystallise or unmix. VASP then calculated the cells in r²SCAN+rVV10 at one k-point, without spin. A cell counts as relaxed if no force is over 0.15 eV/Å. A learned potential proposes how the ions follow a strain or a field, and directions in which it slides are pinned. That can leave one cell's modulus a fifth too high. The moduli are Voigt's averages, an upper bound. Neighbours are counted within 1.32 times the cation's usual distance to its three nearest anions, and their means are over the cations. The mean bond length averages each kind of bond's median. The formation energy is from the elements' crystals and molecules, whose runs had their own cutoff and k-meshes, with no correction. The electrons' responses are plain r²SCAN's. The spectrum is of independent electrons on a finer mesh, with the empty bands raised by HSE06's shift. Tauc's line is fitted where α is 30,000 to 200,000 per cm, and no gap is given where it ends well below the cells' lowest transitions. The index is at 633 nm, from ε∞ in a finite field, with that spectrum's dispersion.", "check_against_measurements": {"summary": "Against measurements on dense films and bulk glasses of oxides and oxynitrides, this method's mean error, and its root-mean-square error in a change, were: density 1% low and 5% (45 cases); Young's modulus 18% low and 21% (29 cases); index 1% high and 3% (34 cases); dielectric constant κ 3% low and 37% (76 cases); Tauc gap 13% low and 23% (31 cases, and 1 with no value). Over amorphous materials of all sorts, they were 1% high and 2% for 50 bond lengths, and 1% high and 13% for 53 coordination numbers. No formation energy or thermal conductivity was compared.", "properties": {"density": {"bar": "met", "least_change_taken_as_resolved": "12%"}, "Young's modulus": {"bar": "missed, with an error in a change of 21% (23% among films), against a bar of 11% and 64% for predicting no change", "least_change_taken_as_resolved": "26%"}, "refractive index": {"bar": "missed, with an error in a change of 4.1% among films, against a bar of 3.5% and 19% for predicting no change", "least_change_taken_as_resolved": "7%"}, "dielectric constant κ": {"bar": "missed, with an error in a change of 37% (45% among films), against a bar of 15% and 90% for predicting no change", "least_change_taken_as_resolved": "57%"}, "Tauc gap": {"bar": "missed, with an error in a change of 23%, against a bar of 9% and 39% for predicting no change", "least_change_taken_as_resolved": "26%"}, "mean bond length": {"bar": "missed, with an error in a change of 2.7% among films, against a bar of 2% and 22% for predicting no change", "least_change_taken_as_resolved": "4%"}, "mean coordination number": {"bar": "missed, with an error in a change of 13% (15% among films), against a bar of 10% and 69% for predicting no change", "least_change_taken_as_resolved": "17%"}}}, "atoms_in_the_cell": {"Al": 7, "Hf": 23, "Mg": 13, "N": 21, "O": 38}, "density_g_per_cm3": 7.28, "youngs_modulus_gpa": 166.64, "mean_coordination": 5.233, "mean_bond_length_angstrom": 2.067, "formation_energy_ev_per_atom": -2.726, "bulk_modulus_gpa": 142.117, "shear_modulus_gpa": 63.867, "failures": [], "structure_from_the_learned_potential": {"cubic_cell_side_angstrom": 10.8, "positions_angstrom": {"Al": [[5.688, 4.94, 1.811], [1.422, 9.042, 2.119], [5.839, 0.374, 6.459], [10.172, 6.88, 10.175], [7.496, 0.022, 10.379], [9.461, 8.224, 2.486], [3.337, 6.628, 6.829]], "Hf": [[4.532, 9.953, 1.244], [6.899, 2.472, 8.346], [4.807, 5.363, 9.186], [3.922, 2.917, 0.906], [6.284, 1.851, 3.641], [9.69, 4.379, 8.252], [9.009, 6.872, 5.488], [3.769, 3.286, 7.179], [4.342, 0.384, 9.135], [0.973, 2.962, 2.575], [0.238, 10.228, 5.026], [6.444, 4.815, 5.91], [2.114, 7.99, 9.8], [9.559, 0.584, 2.508], [9.998, 2.32, 10.627], [5.964, 8.182, 6.269], [0.77, 1.535, 7.705], [8.651, 9.873, 7.065], [9.06, 1.964, 5.321], [1.772, 0.304, 10.579], [1.811, 4.645, 9.503], [7.071, 7.678, 0.941], [3.839, 7.608, 3.341]], "Mg": [[10.068, 9.582, 10.131], [9.172, 5.488, 1.851], [2.458, 5.877, 1.325], [0.457, 7.389, 7.247], [0.842, 4.206, 5.808], [1.008, 6.434, 4.127], [7.048, 2.697, 0.52], [7.477, 6.429, 8.439], [2.944, 9.759, 7.061], [3.461, 4.244, 3.843], [5.309, 8.433, 9.165], [3.336, 0.377, 4.029], [6.647, 9.764, 3.738]], "N": [[1.112, 9.287, 0.323], [2.418, 0.546, 8.504], [3.68, 9.325, 10.065], [10.613, 9.599, 2.946], [4.16, 5.636, 2.545], [5.097, 6.824, 7.483], [8.427, 3.112, 9.513], [5.778, 3.097, 2.146], [10.598, 1.808, 3.877], [8.573, 0.971, 0.713], [8.051, 0.828, 3.828], [3.049, 5.095, 7.779], [5.097, 9.812, 7.544], [10.026, 8.62, 5.978], [3.082, 9.621, 2.609], [0.454, 3.133, 9.133], [10.086, 0.541, 6.53], [3.718, 0.996, 0.322], [9.23, 7.672, 0.733], [2.083, 10.458, 5.457], [5.984, 4.198, 7.842]], "O": [[2.349, 7.926, 7.677], [10.797, 8.12, 9.032], [10.076, 3.272, 6.553], [7.788, 8.702, 2.661], [1.978, 2.73, 6.505], [10.1, 3.747, 1.435], [0.632, 1.388, 1.201], [2.907, 6.792, 5.106], [1.417, 4.481, 3.886], [7.227, 5.785, 1.759], [2.133, 3.955, 0.853], [2.977, 2.425, 2.862], [7.089, 9.91, 5.721], [5.674, 0.22, 2.518], [10.757, 0.622, 9.553], [0.486, 5.601, 8.252], [7.813, 7.938, 7.24], [8.331, 5.35, 6.866], [0.929, 6.235, 10.75], [8.433, 10.1, 9.065], [5.045, 1.001, 4.996], [6.284, 1.296, 9.902], [7.488, 1.234, 6.883], [3.303, 6.33, 10.257], [6.942, 6.598, 5.067], [4.581, 4.038, 5.441], [5.086, 8.639, 4.546], [6.239, 6.856, 9.937], [7.364, 3.29, 4.967], [6.415, 9.5, 10.774], [5.454, 4.326, 0.075], [5.022, 1.659, 7.588], [9.694, 6.704, 3.459], [8.964, 5.831, 9.495], [5.237, 8.084, 1.839], [3.591, 3.393, 9.469], [0.022, 6.022, 5.774], [1.788, 7.315, 2.558]]}}, "structure_relaxed_by_dft": {"cubic_cell_side_angstrom": 10.793, "positions_angstrom": {"Al": [[5.692, 4.927, 1.801], [1.399, 8.979, 2.097], [5.878, 0.369, 6.513], [10.159, 6.902, 10.152], [7.484, 0.034, 10.373], [9.457, 8.22, 2.482], [3.339, 6.614, 6.816]], "Hf": [[4.535, 9.936, 1.248], [6.917, 2.477, 8.348], [4.811, 5.34, 9.171], [3.91, 2.928, 0.913], [6.223, 1.906, 3.713], [9.67, 4.406, 8.237], [8.986, 6.895, 5.477], [3.78, 3.247, 7.156], [4.343, 0.42, 9.156], [0.974, 2.952, 2.589], [0.296, 10.222, 5.007], [6.412, 4.853, 5.914], [2.102, 7.976, 9.787], [9.53, 0.55, 2.509], [9.999, 2.343, 10.638], [5.948, 8.198, 6.228], [0.743, 1.553, 7.732], [8.652, 9.885, 7.06], [9.074, 1.962, 5.313], [1.761, 0.3, 10.59], [1.811, 4.642, 9.465], [7.062, 7.681, 0.93], [3.824, 7.561, 3.308]], "Mg": [[10.05, 9.606, 10.115], [9.158, 5.508, 1.827], [2.44, 5.852, 1.278], [0.453, 7.406, 7.228], [0.854, 4.241, 5.858], [0.968, 6.413, 4.109], [7.054, 2.719, 0.514], [7.457, 6.456, 8.409], [2.942, 9.752, 7.141], [3.415, 4.293, 3.851], [5.292, 8.435, 9.154], [3.701, 10.596, 4.191], [6.691, 9.824, 3.731]], "N": [[1.073, 9.276, 0.313], [2.421, 0.574, 8.504], [3.669, 9.313, 10.067], [10.626, 9.57, 2.957], [4.141, 5.62, 2.496], [5.109, 6.818, 7.448], [8.431, 3.143, 9.512], [5.801, 3.091, 2.145], [10.6, 1.743, 3.87], [8.576, 0.974, 0.704], [8.0, 0.868, 3.812], [3.068, 5.072, 7.744], [5.119, 9.81, 7.572], [10.005, 8.641, 5.95], [3.077, 9.487, 2.557], [0.427, 3.151, 9.122], [10.113, 0.547, 6.514], [3.713, 0.99, 0.339], [9.221, 7.638, 0.746], [2.147, 10.236, 5.434], [5.99, 4.198, 7.832]], "O": [[2.357, 7.902, 7.679], [10.779, 8.142, 9.004], [10.054, 3.29, 6.536], [7.818, 8.796, 2.616], [1.965, 2.727, 6.522], [10.085, 3.751, 1.462], [0.63, 1.386, 1.209], [2.941, 6.718, 5.078], [1.368, 4.47, 3.919], [7.213, 5.8, 1.751], [2.102, 3.963, 0.764], [2.982, 2.596, 2.77], [7.09, 9.9, 5.709], [5.518, 0.225, 2.655], [10.755, 0.64, 9.542], [0.497, 5.605, 8.21], [7.8, 7.949, 7.206], [8.298, 5.368, 6.838], [0.922, 6.248, 10.703], [8.417, 10.09, 9.066], [5.046, 1.0, 5.098], [6.291, 1.326, 9.918], [7.53, 1.184, 6.924], [3.302, 6.331, 10.226], [6.894, 6.645, 5.022], [4.584, 4.009, 5.412], [4.965, 8.786, 4.554], [6.238, 6.876, 9.925], [7.336, 3.287, 5.022], [6.39, 9.517, 10.783], [5.458, 4.326, 0.069], [5.053, 1.662, 7.624], [9.656, 6.705, 3.458], [8.955, 5.879, 9.444], [5.294, 8.083, 1.898], [3.609, 3.387, 9.43], [10.793, 6.043, 5.768], [1.762, 7.245, 2.537]]}}, "run_times": ["melt and quench on the learned potential PET-MAD-S 1.6 (with VASP's single points, to correct its pressure), 6 runs (97 to 102 atoms): 7,623 to 10,563 s each on 4 vCPUs (AMD EPYC).", "r²SCAN+rVV10 relaxation in VASP, 6 runs (97 to 102 atoms): 304 to 1,082 s each on 16 vCPUs (AMD EPYC, Intel Xeon).", "r²SCAN response to a field in VASP, 4 runs (97 to 102 atoms): 780 to 1,699 s each on 16 vCPUs (AMD EPYC, Intel Xeon).", "r²SCAN+rVV10 force constants in VASP, 4 runs (97 to 102 atoms): 449 to 2,287 s each on 16 vCPUs (AMD EPYC, Intel Xeon).", "r²SCAN+rVV10 elastic constants in VASP, 6 runs (97 to 102 atoms): 801 to 1,106 s each on 16 vCPUs (AMD EPYC, Intel Xeon).", "HSE06 levels in VASP, 4 runs (97 to 102 atoms): 167 to 271 s each on 16 vCPUs (AMD EPYC, Intel Xeon).", "r²SCAN optical spectrum in VASP, 4 runs (97 to 102 atoms): 353 to 577 s each on 16 vCPUs (AMD EPYC, Intel Xeon)."]}